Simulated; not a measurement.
{"formula": "RbPbCrF6", "space_group": "P3", "property": "effective masses", "method": {"name": "r²SCAN+U without spin–orbit coupling or phonons, as the bare bands' conductivity masses, averaged over each edge's carriers at 300 K", "program": "The DFT code and BoltzTraP2 26.3.1"}, "notes": ["A carrier's mass is the harmonic mean over directions.", "The distance to the next band is the least at one k-point, among the states within 0.1 eV of the edge.", "A density-of-states mass is that of one band with both spins which would hold as many carriers.", "Spin–orbit coupling on its heavy atoms can change the masses markedly.", "The moments are held in their order, which a real crystal may have lost at 300 K. Another order, even of nearly the same energy, can halve or double a heavy mass.", "Values are capped at 50 mₑ. A heavier mass is only rough, and the interpolation's noise can make it far too light.", "These masses can depend strongly on the U, and with the same U two codes differed by a quarter in one of our tests. Real carriers in such a crystal may hop as small polarons, which are left out.", "Coordinates of k are in the reciprocal axes of the conventional cell.", "The remaining notes are on the crystal's structure and ground state.", "In our tests on five chlorides and bromides, the gap in r²SCAN with a U was up to 1.5 eV too narrow. We have tested no fluoride, whose gap may be several eV too narrow.", "With spin–orbit coupling a gap in r²SCAN+U is usually too narrow, so it needn't be nearer the real one than the gap without.", "r²SCAN+U can choose the wrong magnetic order, or give one to a crystal that really has none."], "caution": "Some of these results are doubtful; see the notes after them.", "values": {"electron_mass_mₑ": 3.0, "electron_masses_by_direction_mₑ": {"in the ab plane": 3.4, "along c": 2.4}, "electron_density_of_states_mass_mₑ": 3.4, "effective_density_of_conduction_states_at_300_K_per_cm3": 1.6e+20, "conduction_bottom_at": "L", "distance_to_the_next_conduction_band_of_its_spin_eV": 0.25, "distance_to_the_conduction_bottom_of_the_other_spin_eV": 0.57, "hole_mass_mₑ": 9.3, "hole_masses_by_direction_mₑ": {"in the ab plane": 6.5, "along c": "over 50"}, "hole_density_of_states_mass_mₑ": 10, "effective_density_of_valence_states_at_300_K_per_cm3": 8.1e+20, "valence_top_at": "near k = (0.33, 0.33, 0.18)", "distance_to_the_next_valence_band_of_its_spin_eV": 0.02, "distance_to_the_valence_top_of_the_other_spin_eV": 1.73}, "structure": {"cell": {"a": 5.722, "c": 4.871}, "sites": [["Rb", "1a", 0, 0, 0], ["Pb", "1b", "1/3", "2/3", 0.4849], ["Cr", "1c", "2/3", "1/3", 0.3353], ["F", "3d", 0.3487, 0.1429, 0.5472], ["F", "3d", 0.481, 0.481, 0.1286]], "relaxed_in": "r²SCAN+U (U = 1 eV on Cr)", "starting_structure": "a calculated one from the Alexandria database"}, "ground_state": {"method": "r²SCAN+U", "program": "dft", "energy_above_hull_meV_per_atom": 18, "magnetic_order": "ferromagnetic", "kind_of_order_is_decided_in_this_method": false}, "notes_on_the_results": {"notes": ["Holes, whose edge lies at a point near k = (0.33, 0.33, 0.18): 6.46 mₑ in the ab plane and 83 along c, with a harmonic mean of 9.33. Their density-of-states mass, that of one band with both spins which would hold as many carriers as all their valleys do, is 10.2 mₑ. At the edge's own wavevector, the next band of its spin lies 0.14 eV lower. Among the states within 0.1 eV of the edge, that vertical distance falls to about 0.02 eV. The other spin's edge lies about 1.73 eV lower.", "The remaining notes are on the crystal's structure and ground state.", "The magnetic order is undecided, since the lowest states are too close to rank with confidence.", "The gap depends on the order: in r²SCAN+U and on the same k-points, another state, with opposed spins and no net moment, has a gap that is 0.14 eV wider."], "on_the_method": {"known_error": "We have no test on magnets or on bands as narrow as its holes', whose masses depend strongly on the functional and the U, and whose real carriers often hop as small polarons."}}, "run_times": {"this_property": ["r²SCAN+U single point with band energies, 4 runs (9 atoms, 324 k-points, spin-polarised): from 18 s (bands at 77 k-points) to 48 s (bands at 320 k-points) on 16 vCPUs (Intel Xeon), summing to 2.1 min.", "r²SCAN+U single point with band energies (9 atoms, 324 k-points, bands at 1 k-point, spin-polarised): 31 s on 4 vCPUs (Intel Xeon).", "BoltzTraP2, band interpolation and Boltzmann transport (9 atoms, 5 bands, 312 irreducible k-points): 7 s on 4 vCPUs (Intel Xeon).", "Together these used 36 vCPU-minutes."]}}